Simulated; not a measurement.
{"formula": "Ca4Pt", "space_group": "Pm-3m", "property": "electric field gradients and quadrupole couplings", "method": {"name": "r²SCAN", "program": "dft", "known_error": "In our tests on 74 crystals, 83 quadrupole couplings of various elements lay typically 10% from the measured ones, and within 25% four times in five, though small ones can be far off."}, "notes": ["The gradients are for atoms at rest. Vzz is the tensor's principal value of largest size. A coupling is the size of eQVzz/h, for the isotope's tabulated quadrupole moment Q (Stone, IAEA, INDC(NDS)-0833, 2021). A site's number counts its element's sites in the structure's order.", "Spin–orbit coupling is left out, which can move the gradients at and beside Pt. In our tests it moved some heavy elements' by next to nothing, and Bi's in Bi₂Se₃ by over half."], "caution": "The crystal's structure or ground state is in some doubt; see the notes after the results.", "structure": {"cell": {"a": 5.658}, "sites": [["Ca", "1a", 0, 0, 0], ["Ca", "3c", 0, 0.5, 0.5], ["Pt", "1b", 0.5, 0.5, 0.5]], "relaxed_in": "r²SCAN", "starting_structure": "a calculated one from the Alexandria database"}, "values": {"sites": {"Ca1": {"Vzz_1e21_V_per_m2": 0.0}, "Ca2": {"Vzz_1e21_V_per_m2": -4.24, "asymmetry": 0.0, "Vzz_axis": "along ⟨100⟩ (towards a neighbouring Pt)", "isotope": "43Ca", "quadrupole_coupling_size_MHz": 4.18, "highest_NQR_line_MHz": 0.897}, "Pt": {"Vzz_1e21_V_per_m2": 0.0}}}, "ground_state": {"method": "r²SCAN", "program": "dft", "energy_above_hull_meV_per_atom": 45, "magnetic_order": "none"}, "notes_on_the_results": {"notes": ["The remaining notes are on the crystal's structure and ground state.", "Another structure of this formula, one from Alexandria in space group Cmce, lies 19 meV per atom below the crystal."]}, "run_times": {"this_property": ["r²SCAN single point with electric field gradients, 2 runs (5 atoms): 11 s (11×11×11 k-mesh) and 16 s (2,000 k-points) on 4 vCPUs (Intel Xeon)."]}}